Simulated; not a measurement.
{"formula": "Y4ZnN3", "space_group": "P6_3/mmc", "property": "optical response and colour of a metal", "method": {"name": "r²SCAN", "program": "dft", "known_error": "In our tests on 21 metals, its reflectance near 633 nm missed the measured one by 4 percentage points in the median, but by 19 to 28 in copper, TiN and AuAl₂, and in an earlier test by 38 in VN."}, "notes": ["The spectrum is that of independent particles, without local fields or spin–orbit coupling. The free electrons' damping isn't calculated, but taken as 0.1 eV. The transitions between bands are smeared by 0.1 eV, and their lifetimes, which would smooth peaks and dips, are left out.", "A reflectance is a flat surface's at normal incidence, and the colour is that of its mirror reflection in daylight. They and ε are means over polarisations. The film is free-standing and has that mean ε, and the sunlight is AM1.5G. The sphere is far smaller than the wavelength, and a value for a range is a mean over photon energy. The dip is the lowest clear local minimum from 390 to 750 nm, and its place is only rough.", "These are the figures of the magnetic order that is given, and can change much with that order. The plasma energy and colour can be far off if the moments are false.", "The lowest plasmon is taken as the first energy at which ε₁ rises through zero with an ε₂ under 2, or under 5 if that zero is sharp. The strongest peak of energy loss can lie far higher. Over 8 eV ε₁ often grazes zero, so the plasmon can be many eV wide, and another zero could have counted. Its energy hasn't been tested against measurement."], "caution": "The crystal's structure or ground state is in some doubt; see the notes after the results.", "values": {"unscreened_plasma_energy_of_free_electrons_eV": 2.91, "least_unscreened_plasma_energy_over_polarisations_eV": 1.17, "polarisation_of_plasmon_and_onset": "across c", "lowest_plasmon_eV": 12.89, "interband_onset_eV": null, "reflectance_percent": {"450 nm": 26, "550 nm": 22, "633 nm": 22, "650 nm": 25}, "permittivity_at_633_nm": {"ε1": 1.0, "ε2": 3.9}, "dip_in_reflectance": {"wavelength_nm": 610, "reflectance_percent": 21}, "interband_ε2": {"0.5 eV": 26, "0.75 eV": 15, "1 eV": 24, "1.25 eV": 21, "1.5 eV": 7.3, "2 eV": 3.9, "3 eV": 6.4, "5 eV": 4.4}, "colour_CIELAB": {"L*": 54, "a*": 1, "b*": -7, "C*": 7}, "sunlight_absorbed_by_an_opaque_piece_percent": 55, "daylight_through_a_10_nm_film_percent": 63, "width_of_hyperbolic_range_eV": 0.21, "absorption_of_a_small_sphere_in_water_um2_per_um3": {"400 to 700 nm": 20, "700 to 1350 nm": 15}, "mean_interband_ε2_from_800_to_2500_nm": 19}, "structure": {"cell": {"a": 3.477, "c": 26.244}, "sites": [["Y", "4e", 0, 0, 0.1582], ["Y", "4f", "1/3", "2/3", 0.0525], ["Zn", "2c", "1/3", "2/3", 0.25], ["N", "2a", 0, 0, 0], ["N", "4f", "1/3", "2/3", 0.6097]], "relaxed_in": "r²SCAN", "starting_structure": "a calculated one from the Open Quantum Materials Database"}, "ground_state": {"method": "r²SCAN", "program": "dft", "energy_above_hull_meV_per_atom": 97, "magnetic_order": "ferromagnetic", "kind_of_order_is_decided_in_this_method": false}, "notes_on_the_results": {"notes": ["The free electrons' plasma energy is 2.91 eV (3.5 across c and 1.2 along c). The plasmon is given for light polarised across c, where the crystal conducts best. That polarisation's ε₁ first rises through zero at 1.88 eV, but with an ε₂ of 3.0 that is too damped to count as a plasmon. With such a loss a zero counts only if its width is under a fifth of its energy, and this one's width is 0.45 eV. The lowest zero that is sharp, or has little loss, is the plasmon at 12.89 eV.", "Up to 8 eV, the mean ε₂ of the transitions between bands has local peaks of 26 at 1.1 eV and 6.5 at 3.0 eV. For light polarised across c, the ε₂ of the transitions between bands is already over 1 at 0.3 eV, the lowest energy that is looked at, so no onset is given. A clear window, in which it stays under 1 just above the plasmon, is looked for only where the plasmon lies under 5 eV.", "At 633 nm, by axis, ε is 1.0 + 3.0i across c and 1.1 + 5.9i along c. Depending on the polarisation, it reflects 18% across c and 30% along c, a contrast of 12 points.", "Between 0.5 and 5 eV, a small sphere of it in water absorbs with its most prominent peak at 1.69 eV, where its cross-section for each volume is 46 μm² per μm³ and ε is −3.1 + 3.2i for the polarisation that absorbs most. The sphere's plasmon needs ε₁ near −3.5 and a small ε₂.", "From 0.53 eV to 0.74 eV the crystal is hyperbolic: ε₁ is negative for one polarisation and positive for another, and in both larger in size than ε₂. The loss matters least at 0.64 eV, where ε is −28 + 23i across c and 21 + 17i along c. Its lower end is set by the positive ε₁, and just beyond it ε is 17 + 17i along c. Its upper end is set by the negative ε₁, and just beyond it ε is −15 + 15i across c.", "The remaining notes are on the crystal's structure and ground state.", "The magnetic order is undecided, since no order with opposed spins was tried. DFT often gives a metal weak moments that the real one lacks, so this one's may not be real."]}, "run_times": {"this_property": ["r²SCAN single point with independent-particle optics (16 atoms, 392 k-points, 122 empty bands, spin-polarised): 22 min on 16 vCPUs (AMD EPYC)."]}}